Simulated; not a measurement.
{"formula": "C6H7BrO3", "space_group": "P2_12_12_1", "property": "relaxed structure and formation energy", "method": {"name": "r²SCAN+rVV10", "program": "dft", "known_error": "On molecular and organic crystals with hydrogen in our tests, none with a Hubbard U, it put 14 formation energies 0.1 eV per atom below their measured enthalpies, and made volumes 5% too small, on average. Its competing phases and elements may have used any of our builds. Put on one zero, their energies agreed within 0.13 meV per atom in nine of ten, but about one magnetic run in fifty ended in another state."}, "notes": ["The hull is built from a list of measured and predicted phases of these elements, in the same method. Most of those were relaxed by a learned potential and then loosely by DFT, which in a few left the potential's cell as it was.", "The formation energy leaves out zero-point energy, which matters with so much hydrogen.", "The cohesive energy is relative to free atoms, and not to free molecules.", "An organic compound can lie far above the hull and still keep, since its bonds change only over high barriers.", "The groups are judged by their atoms' distances, and leave out bonds to metals.", "A label such as C1 counts that element's sites, in the structure's order.", "The formation energy is relative to graphite, H₂ molecules, O₂ molecules and solid Br₂.", "Our list of phases has no other structure of this formula, so none was compared.", "In a crystal of molecules, the gap in r²SCAN+rVV10 was typically 35 to 45% narrower than by G₀W₀ in our tests."], "structure": {"cell": {"a": 6.341, "b": 8.372, "c": 12.366}, "sites": [["C", "4a", 0.0235, 0.1794, 0.1755], ["C", "4a", 0.0422, 0.5949, 0.4089], ["C", "4a", 0.1025, 0.4437, 0.8282], ["C", "4a", 0.1147, 0.7229, 0.2307], ["C", "4a", 0.1725, 0.3553, 0.7331], ["C", "4a", 0.2374, 0.4643, 0.9278], ["H", "4a", 0.0653, 0.9589, 0.6573], ["H", "4a", 0.0922, 0.2513, 0.3917], ["H", "4a", 0.0552, 0.3065, 0.6779], ["H", "4a", 0.1363, 0.8533, 0.23], ["H", "4a", 0.1842, 0.2231, 0.1806], ["H", "4a", 0.1672, 0.3969, 0.9949], ["H", "4a", 0.1613, 0.6483, 0.0226], ["O", "4a", 0.0158, 0.6733, 0.132], ["O", "4a", 0.1795, 0.5268, 0.7352], ["O", "4a", 0.2369, 0.6296, 0.9536], ["Br", "4a", 0.1533, 0.0412, 0.9791]], "relaxed_in": "r²SCAN+rVV10", "before_relaxation": {"source": "a measured one from the Crystallography Open Database", "space_group": "P2_12_12_1", "cell": {"a": 6.457, "b": 8.556, "c": 12.527}, "sites": [["C", "4a", 0.0229, 0.1726, 0.1759], ["C", "4a", 0.0397, 0.5912, 0.4079], ["C", "4a", 0.1117, 0.4502, 0.8301], ["C", "4a", 0.1161, 0.7156, 0.2328], ["C", "4a", 0.1774, 0.363, 0.736], ["C", "4a", 0.2443, 0.4658, 0.9272], ["H", "4a", 0.03, 0.964, 0.6569], ["H", "4a", 0.056, 0.231, 0.383], ["H", "4a", 0.074, 0.33, 0.689], ["H", "4a", 0.136, 0.823, 0.2385], ["H", "4a", 0.163, 0.206, 0.1841], ["H", "4a", 0.188, 0.4, 0.9887], ["H", "4a", 0.189, 0.643, 0.02], ["O", "4a", 0.0212, 0.673, 0.1336], ["O", "4a", 0.1869, 0.5323, 0.7376], ["O", "4a", 0.247, 0.6291, 0.9555], ["Br", "4a", 0.1526, 0.045, 0.9807]]}}, "values": {"formation_energy_eV_per_atom": -0.286, "energy_above_hull_meV_per_atom": 347, "cohesive_energy_eV_per_atom": 4.56, "band_gap_eV": 4.4, "gap_is_direct": true, "least_direct_gap_eV": 4.4, "density_g_per_cm3": 2.09, "volume_Å3_per_atom": 9.65, "magnetic_order": "none", "covalent_groups_of_non_metals_per_formula_unit": {"C6H7BrO3": 1}, "dimensions_of_bonding": 0, "is_polar": false, "nearest_neighbours_Å": {"H–O": 0.99, "C–H": 1.08, "C–C": 1.33, "C–O": 1.42, "C–Br": 1.91}, "neighbours": {"C1": "1 H at 1.08 Å and 2 C at 1.33 and 1.50 Å (C–C–C 124°)", "C2": "2 C at 1.33 and 1.50 Å (126° apart) and 1 Br at 1.91 Å", "C3, C4, C5 and C6": "1 H at 1.09 to 1.10 Å, 1 O at 1.42 to 1.44 Å and 2 C at 1.46 to 1.51 Å", "H1, H3, H4, H5 and H6": "1 C at 1.08 to 1.10 Å", "H2 and H7": "1 O at 0.99 Å, facing 1 O at 1.65 to 1.66 Å (O–H···O 170 to 175°)", "O1 and O3": "1 H at 0.99 Å and 1 C at 1.42 to 1.43 Å", "O2": "2 C at 1.43 and 1.44 Å (61° apart)", "Br": "1 C at 1.91 Å"}, "lowest_mixture_of_other_formulas": [{"formula": "(H3O)Br·2H2O", "space_group": "Cc", "share_of_atoms": 0.647, "formation_energy_eV_per_atom": -0.978, "structure_is_from": "the Materials Project"}, {"formula": "C", "share_of_atoms": 0.353}], "energy_above_that_mixture_meV_per_atom": 347}, "measured": ["The calculation began from the structure of COD 1504135 (doi:10.1021/ol9016657).", "Measured: volume 10.18 Å³/atom (200 K, diffraction)."], "notes_on_the_results": {"notes": ["DFT reaches this structure both by itself and after a learned potential has taken the relaxation's first steps. No distortion of lower symmetry was looked for, except any that an order of spins or orbitals brings, so the crystal may be unstable against one.", "Its volume ends 5% smaller than in the measured structure from which it began. The calculation leaves out thermal and zero-point expansion.", "The strongest bonds, judged by their lengths, form separate C₆H₇O₃Br groups, and the shortest contact between those is H–O at 1.65 Å. Between atoms other than H it is O–O at 2.64 Å.", "The relaxed crystal is itself among the listed phases, and the Materials Project or the COD lists a sample in its space group.", "No moments survive from a start with parallel spins.", "The band gap is direct, at Γ."]}, "run_times": {"relaxation_and_ground_state": ["The learned potential PET-MAD, first guess at the structure, which DFT may not use (68 atoms): 21 s on 4 vCPUs (Intel Xeon).", "r²SCAN+rVV10 single point, 2 runs (68 atoms, 18 k-points, spin-polarised): 16 to 18 s each on 16 vCPUs (AMD EPYC).", "r²SCAN+rVV10 relaxation, 4 runs (68 atoms): from 17 s (12 k-points, 5 steps) to 40 s (72 k-points, 2 steps) on 16 vCPUs, summing to 2.0 min.", "r²SCAN+rVV10 single point with band energies, 2 runs (68 atoms, 18 k-points): 10 s (bands at 4 k-points) and 50 s (bands at 36 k-points) on 16 vCPUs.", "Together these used 58 vCPU-minutes."]}}